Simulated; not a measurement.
{"formula": "La3Fe2Ga9", "space_group": "Immm", "property": "electric field gradients and quadrupole couplings", "method": {"name": "r²SCAN", "program": "dft", "known_error": "In our tests on 74 crystals, none a known magnet or with a U, 83 quadrupole couplings lay typically 10% from the measured ones, but small ones can be far off, and in four salts with nearly degenerate d orbitals Fe's Mössbauer splittings were mostly 1.6 to 3 times too large."}, "notes": ["The gradients are for atoms at rest. Vzz is the tensor's principal value of largest size. A coupling is the size of eQVzz/h, for the isotope's tabulated quadrupole moment Q (Stone, IAEA, INDC(NDS)-0833, 2021). A site's number counts its element's sites in the structure's order.", "The gradients are those of the magnetic state, whose order, uneven filling of the orbitals or slight distortion can give a site a gradient or an asymmetry that the structure's symmetry forbids. Where it makes a site's atoms differ, the largest is given. An NQR line leaves out the hyperfine field of that order, which would split it.", "The remaining notes are on the crystal's structure and ground state.", "r²SCAN puts the magnetic metals Cr, Fe and Co too low in energy beside many of their compounds, so one that has been made can seem unstable, most of all where that element is among its competing phases.", "r²SCAN can give a metal moments that are too large, or that the real one lacks, and can choose the wrong order."], "caution": "Some of these results are doubtful; see the notes after them.", "structure": {"cell": {"a": 4.341, "b": 9.881, "c": 12.767}, "sites": [["La", "2a", 0, 0, 0], ["La", "4i", 0, 0, 0.3109], ["Fe", "4h", 0, 0.2113, 0.5], ["Ga", "2d", 0.5, 0, 0.5], ["Ga", "8l", 0, 0.2808, 0.1271], ["Ga", "8l", 0, 0.3605, 0.3412]], "relaxed_in": "r²SCAN", "starting_structure": "a guess, made by putting other elements into a known structure and scaling its cell"}, "values": {"sites": {"La1": {"Vzz_1e21_V_per_m2": -3.05, "asymmetry": 0.71, "isotope": "139La", "quadrupole_coupling_size_MHz": 15.2, "highest_NQR_line_MHz": 3.09}, "La2": {"Vzz_1e21_V_per_m2": 4.49, "asymmetry": 0.24, "isotope": "139La", "quadrupole_coupling_size_MHz": 22.4, "highest_NQR_line_MHz": 4.76}, "Fe": {"Vzz_1e21_V_per_m2": -4.01, "asymmetry": 0.32}, "Ga1": {"Vzz_1e21_V_per_m2": 4.18, "asymmetry": 0.89, "Vzz_axis": "along b", "isotope": "69Ga", "quadrupole_coupling_size_MHz": 17.3, "highest_NQR_line_MHz": 9.72}, "Ga2": {"Vzz_1e21_V_per_m2": 5.8, "asymmetry": 0.17, "Vzz_axis": "at 71° to its shortest bond (to Ga)", "isotope": "69Ga", "quadrupole_coupling_size_MHz": 24.0, "highest_NQR_line_MHz": 12.1}, "Ga3": {"Vzz_1e21_V_per_m2": 4.06, "asymmetry": 0.96, "Vzz_axis": "at 81° to its shortest bond (to Fe)", "isotope": "69Ga", "quadrupole_coupling_size_MHz": 16.8, "highest_NQR_line_MHz": 9.59}}}, "ground_state": {"method": "r²SCAN", "program": "dft", "energy_above_hull_meV_per_atom": 111, "magnetic_order": "antiferromagnetic"}, "notes_on_the_results": {"notes": ["By Löwdin's projections, Ga1's p orbital along the axis of Vzz holds 0.68 electrons, and the two across it 0.80 each on average; Ga2's p orbital along the axis of Vzz holds 0.66 electrons, and the two across it 0.78 each on average; Ga3's p orbital along the axis of Vzz holds 0.70 electrons, and the two across it 0.77 each on average. These counts move charge from anions to cations, so they compare only between sites with like neighbours, and to about 0.03 electron. In our tests an imbalance of under 0.2 electron followed the gradient poorly.", "At La1, La2 and Fe, a coarser mesh of k-points may change the gradient by up to a quarter, or by 0.04 × 10²¹ V/m² where it is small.", "Where the asymmetry is near 1, Vzz's sign and axis say little."]}, "run_times": {"this_property": ["r²SCAN single point with electric field gradients, 2 runs (28 atoms, spin-polarised): 85 s (100 k-points) and 3.6 min (192 k-points) on 16 vCPUs.", "r²SCAN single point (28 atoms, 175 k-points, spin-polarised): 3.0 min on 16 vCPUs (Intel Xeon).", "Together these used 2.1 vCPU-hours."]}}